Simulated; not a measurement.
{"formula": "Cd3BeSe4", "space_group": "P-43m", "property": "point defect", "of": {"defect": "Se on Cd's site"}, "method": {"name": "HSE06 supercell at one k-point, with the atoms held where r²SCAN+rVV10 left them after a search in PBEsol, and corrected for its size", "program": "VASP 6.6.1, with our DFT code for the band gap and the permittivities, and pydefect 0.10.1 for the correction"}, "notes": ["Charges from +4 to −2 were calculated, in a supercell of 48 atoms whose images lie 10.1 Å apart. There, at one mean-value k-point, away from Γ, VASP relaxed 27 defect structures with PBEsol, and then, with r²SCAN+rVV10, the best at each charge that the defect held. A relaxation stops, often at its first step in the second functional, once it is predicted to gain under 4 meV more in the first or 8 meV in the second, and that gain is counted. One that runs out of steps may have up to 50 meV left. The size correction (after Kumagai and Oba) uses a static permittivity of 9.6.", "Only the nearest neighbours are listed, so longer bonds may be left out.", "The remaining notes are on the crystal's structure and ground state.", "The gap in r²SCAN+rVV10 is typically 20 to 30% too narrow, by our tests."], "caution": "Some of these results are doubtful; see the notes after them.", "values": {"host_band_gap_eV": 2.12, "stable_charges": [2, 1, 0, -2], "transition_levels": [{"charges": "+2/+1", "above_valence_band_eV": 0.2, "below_conduction_band_eV": 1.92}, {"charges": "+1/0", "above_valence_band_eV": 0.56, "below_conduction_band_eV": 1.56}, {"charges": "0/-2", "above_valence_band_eV": 1.79, "below_conduction_band_eV": 0.33}]}, "structure": {"cell": {"a": 5.855}, "sites": [["Cd", "3c", 0, 0.5, 0.5], ["Be", "1a", 0, 0, 0], ["Se", "4e", 0.2238, 0.2238, 0.2238]], "relaxed_in": "r²SCAN+rVV10", "starting_structure": "a calculated one from the Alexandria database"}, "ground_state": {"method": "r²SCAN+rVV10", "program": "our DFT code", "energy_above_hull_meV_per_atom": 37, "magnetic_order": "none"}, "notes_on_the_results": {"notes": ["VASP then ran HSE06 on five of the defect's structures and on the perfect cell, with the atoms held. Those are the states that were stable in r²SCAN or might become so, and the hybrid hasn't tested any other charge. The valence-band top is the perfect cell's highest level, moved by r²SCAN's step from its k-point to the true top, and the gap of 2.1 eV is HSE06's by our DFT code.", "As the Fermi level rises through the gap, the defect's charge goes from +2 to +1, then 0, then −2. (+2/+1) lies 0.20 eV above the valence-band top and 1.92 eV below the conduction-band bottom. (+1/0) lies 0.56 eV above the valence-band top and 1.56 eV below the conduction-band bottom. (0/−2) lies 1.79 eV above the valence-band top and 0.33 eV below the conduction-band bottom. It takes more than one electron at once (negative U), and there the charge −1 lies 0.17 eV higher.", "Counting from the valence-band top, the study from r²SCAN+rVV10's energies, in the same gap, has (+2/+1) at 0.22 eV; (+1/0) at 0.58 eV; (0/−2) at 1.65 eV.", "At a charge of +2, it has 4 Se at 2.60 to 2.63 Å, where Cd had 4 Se at 2.64 Å. At a charge of +1, with one unpaired electron and 76% of the atoms' spin on two Se, it has 3 Se at 2.47 to 2.67 Å, where Cd had 4 Se at 2.64 Å (of which 1 Se is now 3.04 Å away), and lies 0.4 Å off the site. At a charge of 0, it has 3 Se at 2.42 to 2.67 Å, where Cd had 4 Se at 2.64 Å (of which 1 Se is now 3.35 Å away), and lies 0.8 Å off the site. At a charge of −2, it has 1 Se at 2.46 Å and 2 Cd at 2.69 to 2.73 Å, where Cd had 4 Se at 2.64 Å (of which 3 Se are now 3.13 to 3.52 Å away), and lies 1.7 Å off the site, and one Se atom has moved 1.1 Å away from the defect's site.", "That near the valence-band top, and at so high a charge, (+2/+1) may not lie in the gap at all, given the error of the correction for the cell's size."], "on_the_method": {"known_error": "This sort of defect wasn't checked systematically, but donors' levels deeper than 0.1 eV were 0.3 eV from measured ones on average, and anion vacancies' 0.5 eV."}}, "run_times": {"this_property": ["Our DFT code, r²SCAN single point, 2 runs (8 atoms): 6 s (54 k-points) and 11 s (256 k-points) on 4 vCPUs (AMD EPYC).", "Our DFT code, r²SCAN single point with band energies, 2 runs (8 atoms, 54 k-points): 7 s (bands at 6 k-points) and 8 s (bands at 19 k-points) on 4 vCPUs (AMD EPYC).", "Our DFT code, HSE06 single point with band energies (8 atoms, 54 k-points, bands at 1 k-point): 24 s on 16 vCPUs (AMD EPYC).", "Our DFT code, r²SCAN single point with band energies (8 atoms, 5×5×5 k-mesh, bands at 4 k-points): 7 s on 4 vCPUs (AMD EPYC).", "Our DFT code, r²SCAN DFPT Γ-point phonons, permittivity and Born charges with their ground state (8 atoms, 5×5×5 k-mesh, further k-points of its own for the field's response): 39 s on 16 vCPUs (AMD EPYC).", "pydefect, finite-size charge corrections, 29 runs: 2 to 3 s each on 4 vCPUs (AMD EPYC), summing to 62 s.", "Its runs, timed or not, include those on the perfect crystal, and the semilocal search for the defect's structures."]}}